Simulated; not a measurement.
{"formula": "La2Al17", "space_group": "R-3m", "property": "electric field gradients and quadrupole couplings", "method": {"name": "r²SCAN", "program": "dft", "known_error": "In our tests on 74 crystals, 83 quadrupole couplings of various elements lay typically 10% from the measured ones, and within 25% four times in five, though small ones can be far off."}, "notes": ["The gradients are for atoms at rest. Vzz is the tensor's principal value of largest size. A coupling is the size of eQVzz/h, for the isotope's tabulated quadrupole moment Q (Stone, IAEA, INDC(NDS)-0833, 2021). A site's number counts its element's sites in the structure's order."], "caution": "Some of these results are doubtful; see the notes after them.", "structure": {"cell": {"a": 9.427, "c": 13.605}, "sites": [["La", "6c", 0, 0, 0.3401], ["Al", "6c", 0, 0, 0.0976], ["Al", "9d", 0.5, 0, 0.5], ["Al", "18f", 0.2919, 0, 0], ["Al", "18h", 0.1656, 0.8344, 0.4864]], "relaxed_in": "r²SCAN", "starting_structure": "a calculated one from the Open Quantum Materials Database"}, "values": {"sites": {"La": {"Vzz_1e21_V_per_m2": null}, "Al1": {"Vzz_1e21_V_per_m2": -1.06, "asymmetry": 0.0, "Vzz_axis": "along c (towards a neighbouring Al)", "isotope": "27Al", "quadrupole_coupling_size_MHz": 3.75, "highest_NQR_line_MHz": 1.12}, "Al2": {"Vzz_1e21_V_per_m2": 0.82, "asymmetry": 0.84, "Vzz_axis": "at 88° to its shortest bond (to Al)", "isotope": "27Al", "quadrupole_coupling_size_MHz": 2.9, "highest_NQR_line_MHz": 0.787}, "Al3": {"Vzz_1e21_V_per_m2": 1.02, "asymmetry": 0.8, "Vzz_axis": "at right angles to c", "isotope": "27Al", "quadrupole_coupling_size_MHz": 3.61, "highest_NQR_line_MHz": 0.988}, "Al4": {"Vzz_1e21_V_per_m2": 0.75, "asymmetry": 0.67, "Vzz_axis": "along c", "isotope": "27Al", "quadrupole_coupling_size_MHz": 2.65, "highest_NQR_line_MHz": 0.741}}}, "ground_state": {"method": "r²SCAN", "program": "dft", "energy_above_hull_meV_per_atom": 23, "magnetic_order": "none"}, "notes_on_the_results": {"notes": ["In 10²¹ V/m², Vzz comes out as +0.61 (asymmetry 0.00) at La. That isn't given as a value, since it changes much with the k-points.", "By Löwdin's projections, Al1's p orbital along the axis of Vzz holds 0.70 electrons, and the two across it 0.63 each on average; Al2's p orbital along the axis of Vzz holds 0.74 electrons, and the two across it 0.72 each on average; Al3's p orbital along the axis of Vzz holds 0.69 electrons, and the two across it 0.70 each on average. These counts move charge from anions to cations, so they compare only between sites with like neighbours, and to about 0.03 electron. In our tests an imbalance of under 0.2 electron followed the gradient poorly.", "Where the asymmetry is near 1, Vzz's sign and axis say little."]}, "run_times": {"this_property": ["r²SCAN single point with electric field gradients, 2 runs (19 atoms): 7 s (7×7×7 k-mesh) and 12 s (9×9×9 k-mesh) on 16 vCPUs (AMD EPYC).", "r²SCAN single point (19 atoms, 7×7×7 k-mesh): 10 s on 16 vCPUs (AMD EPYC).", "Together these used 7.7 vCPU-minutes."]}}